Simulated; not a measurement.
{"material": "amorphous TiO₂", "defect": "interstitial Au", "method": "These results are calculated by density functional theory, in the hybrid HSE06 unless a key names another functional. The film is modelled by 6 periodic cells, with no surface, which were chosen from 8 for a low energy and a wide gap. First the learned potential PET-MAD-S 1.6 quenched them from the melt at about 50 K/ps, with springs to keep hot anions from pairing. r²SCAN then aged each by keeping whichever of over 100 local disturbances lowered it, and r²SCAN+rVV10 relaxed it to zero stress. Plain r²SCAN then relaxed its atoms once more. Each site is a random hollow of a cell. The film only relaxes about the defect, and isn't melted or annealed with it, so an impurity that was there during growth may be bonded otherwise. The search can move the defect by a bond or more, and to another place at each charge. Our plane-wave PAW DFT code relaxed each charge at fixed volume and spin, first in r²SCAN (500 eV) from distorted starts and from the neighbouring charges' structures, and then in HSE06 (450 eV) from the best of those, at Γ. Spin–orbit coupling and zero-point motion are left out. Charged cells have Kumagai and Oba's correction, and vertical levels that of Gake et al., both in our own code, with the film's dielectric constants from perturbation theory in r²SCAN, at Γ in one to three of its cells.", "known_error": "In our tests, mostly on vacancies, H and main-group guests in oxides and nitrides, a site's thermodynamic level in HSE06 moved by 0.05 eV in VASP at the same structures (root mean square), by 0.2 in a cell four times as large, and by 0.2 with 60% more starts, which moved a mean of six sites by 0.1. Most hardly moved, and a few by 1 eV or more. Those starts moved HSE06's vertical levels by 0.4 eV, and formation energies in both HSE06 and r²SCAN by 0.2, apart from two sites in Si₃N₄. Where we compared them, HSE06's gaps of such cells lay from about 1.5 eV under measured ones (SiO₂ and AlN) to about 1 over (Nb₂O₅), so whether a level near an edge is in a real film's gap isn't settled.", "check_against_measurements": "In HSE06, eleven vertical levels in amorphous oxides were 0.9 eV from measured absorption, photoemission and detrapping energies (root mean square), which misses our bar of 0.6, though an absorption also has the attraction that these leave out. The error in a change was 1.2 eV, against 2.1 for predicting none. HSE06's thermodynamic levels in two silicate glasses failed against redox potentials in melts: under 80% of pairs were in order, and changes were worse than predicting none. A melt compensates each charge and these cells don't, and the errors follow the defect's charge, by about 1 eV for each unit.", "definitions": "A level is the Fermi level at which two relaxed charges are equal in energy, whatever barrier lies between them. A vertical level keeps the atoms of its first charge, and has no attraction between electron and hole. Each method's edges are its own highest filled and lowest empty levels of the same cell with nothing added. They can be tail states, and they and the film's own traps can lie on the miscoordinated atoms that a fast quench leaves. U is the level at which a charge gains an electron less that at which it loses one. It is given only at sites where every carrier is on or beside the defect, and the spin on the Au changes in both steps with no bond between anions made or broken, so its mean needn't be the difference of the mean levels. A carrier counts as spread if under about half of it lies in a sphere of 15 atoms' volume. So small a cell can't hold a shallow, hydrogen-like state. A state with no unpaired electron is spin-restricted. Each method has its own state of each charge, which is the lowest that it found, except that one with a spread carrier has to be 0.7 eV lower to count, and one with a carrier trapped elsewhere 0.5 eV. Charges that weren't tried can be lower, as the film itself can trap further carriers. A bond is any contact within 0.45 Å of the covalent radii's sum that no third atom bridges at over 80°. Formation energies have the Fermi level at the method's own valence edge, and exchange atoms with fcc Au. They leave out what the glass itself gained, where undoing the defect shows a gain. If the Au held all the change, its formal valence would be the charge. An atom's spin or share is that in its Voronoi cell.", "charges_tried": ["+3", "+2", "+1", "0", "−1"], "site": "6 of 6", "place_angstrom": [10.05, 7.23, 2.04], "the_host_cells_atoms_by_number_of_bonds_in_r2scan": {"O": {"2": 15, "3": 45, "4": 12}, "Ti": {"5": 8, "6": 23, "7": 5}}, "structure_before_relaxing_made_from_the_r2scan_host": {"lattice_angstrom": [[10.582, -0.169, -0.152], [-0.168, 10.951, 0.12], [-0.153, 0.122, 10.548]], "positions_angstrom": {"O1": [-0.01, 3.15, 8.22], "O2": [9.37, 5.27, 8.88], "O3": [4.66, -0.02, 1.69], "O4": [3.52, 3.83, 6.7], "O5": [1.16, 2.45, 2.52], "O6": [7.96, 3.39, 7.78], "O7": [9.93, 7.89, 6.51], "O8": [0.43, 7.26, 8.75], "O9": [1.83, 9.92, 9.15], "O10": [1.32, 9.81, 6.56], "O11": [4.61, 10.17, 10.16], "O12": [5.74, 5.97, 4.16], "O13": [5.62, 3.78, 8.56], "O14": [8.03, 3.57, 0.27], "O15": [0.67, 0.61, 4.63], "O16": [9.16, 1.46, 3.09], "O17": [7.42, 1.65, 5.21], "O18": [1.47, 5.74, 0.22], "O19": [4.72, 2.76, 0.78], "O20": [10.18, -0.33, 0.87], "O21": [1.76, 2.77, 5.14], "O22": [5.36, 8.09, 8.54], "O23": [0.26, 4.29, 3.61], "O24": [9.64, 9.71, 8.53], "O25": [5.68, 10.99, 4.35], "O26": [4.63, 3.5, 3.89], "O27": [6.1, 4.71, 1.46], "O28": [6.47, 1.17, 0.17], "O29": [2.71, 4.11, 1.88], "O30": [10.23, 8.82, 3.35], "O31": [8.55, 1.42, 9.38], "O32": [7.33, 10.29, 2.22], "O33": [3.77, 10.02, 7.43], "O34": [6.11, 7.77, 0.71], "O35": [7.59, 6.44, 2.45], "O36": [2.42, 8.8, 2.45], "O37": [0.41, 1.0, 9.59], "O38": [1.6, 11.02, 2.26], "O39": [7.51, 7.66, 5.13], "O40": [1.88, 4.78, 8.23], "O41": [8.64, 7.13, 0.03], "O42": [3.81, 5.35, 9.89], "O43": [2.73, 7.62, 7.74], "O44": [9.64, 6.5, 4.27], "O45": [8.19, 5.31, 6.35], "O46": [0.36, 5.3, 6.32], "O47": [4.0, 1.53, 8.75], "O48": [7.36, 9.68, 10.12], "O49": [9.75, 5.23, 1.09], "O50": [1.84, 1.57, 7.21], "O51": [6.51, 9.68, 6.74], "O52": [2.88, 5.04, 4.55], "O53": [3.11, 10.13, 4.9], "O54": [6.7, 5.86, 9.69], "O55": [5.56, 5.92, 6.8], "O56": [6.58, 1.99, 2.82], "O57": [8.51, 10.13, 4.84], "O58": [3.34, 1.38, 3.77], "O59": [4.65, 8.32, 5.73], "O60": [1.79, 7.45, 5.09], "O61": [7.66, 7.31, 7.89], "O62": [5.93, 3.48, 5.94], "O63": [0.57, 8.12, 0.8], "O64": [5.29, 8.68, 2.81], "O65": [2.96, 7.82, 10.3], "O66": [0.15, 3.09, 0.41], "O67": [2.66, 1.29, 0.13], "O68": [7.97, 4.11, 4.16], "O69": [9.87, 2.75, 5.64], "O70": [4.68, 1.25, 6.09], "O71": [1.31, 6.26, 2.64], "O72": [4.0, 6.35, 1.9], "Ti73": [6.78, 5.05, 8.0], "Ti74": [7.83, 5.43, 0.76], "Ti75": [2.17, 0.76, 5.47], "Ti76": [6.95, 7.91, 9.56], "Ti77": [10.16, 6.58, 10.28], "Ti78": [2.37, 7.3, 1.41], "Ti79": [5.65, 1.98, 4.56], "Ti80": [6.58, 2.72, 1.18], "Ti81": [0.74, 4.36, 1.75], "Ti82": [4.63, 4.91, 5.28], "Ti83": [11.09, 9.3, 1.92], "Ti84": [7.84, 5.87, 4.22], "Ti85": [0.95, 1.36, 0.87], "Ti86": [4.27, 4.63, 0.94], "Ti87": [-0.04, 2.32, 4.13], "Ti88": [3.79, 9.01, 8.99], "Ti89": [0.86, 6.01, 4.39], "Ti90": [5.02, 10.27, 5.98], "Ti91": [7.78, 0.33, 3.63], "Ti92": [4.69, 2.73, 7.41], "Ti93": [8.13, 3.26, 5.85], "Ti94": [9.2, 3.14, 9.23], "Ti95": [3.24, 10.59, 3.04], "Ti96": [9.7, 6.07, 7.18], "Ti97": [6.29, 7.83, 6.63], "Ti98": [2.78, 3.29, 3.62], "Ti99": [9.21, 8.47, 4.88], "Ti100": [4.68, 1.02, -0.04], "Ti101": [2.35, 6.23, 9.11], "Ti102": [1.21, 3.59, 6.98], "Ti103": [0.48, 9.05, 8.02], "Ti104": [9.09, -0.21, 9.76], "Ti105": [2.06, 0.79, 8.9], "Ti106": [2.75, 8.54, 6.1], "Ti107": [5.65, 6.99, 2.47], "Ti108": [5.99, 9.63, 1.24], "Au109": [10.05, 7.23, 2.04]}}, "gap_in_hse06_ev": 4.19, "gap_in_r2scan_ev": 2.93, "levels": [{"charges": "+3/+2", "above_valence_edge_in_hse06_ev": 1.74, "below_conduction_edge_in_hse06_ev": 2.45, "above_valence_edge_in_r2scan_ev": 0.97}, {"charges": "+2/+1", "above_valence_edge_in_hse06_ev": 1.34, "below_conduction_edge_in_hse06_ev": 2.85, "above_valence_edge_in_r2scan_ev": 0.61}, {"charges": "+1/0", "above_valence_edge_in_hse06_ev": 3.68, "below_conduction_edge_in_hse06_ev": 0.51, "above_valence_edge_in_r2scan_ev": 2.77}, {"charges": "0/−1", "above_valence_edge_in_hse06_ev": 3.15, "below_conduction_edge_in_hse06_ev": 1.04, "above_valence_edge_in_r2scan_ev": 2.35}, {"charges": "+3/+1", "above_valence_edge_in_hse06_ev": 1.54, "below_conduction_edge_in_hse06_ev": 2.65, "above_valence_edge_in_r2scan_ev": 0.79}, {"charges": "+1/−1", "above_valence_edge_in_hse06_ev": 3.41, "below_conduction_edge_in_hse06_ev": 0.77, "above_valence_edge_in_r2scan_ev": 2.56}], "vertical_levels": [{"from_charge": "+3", "to_charge": "+2", "above_valence_edge_in_hse06_ev": 3.15, "below_conduction_edge_in_hse06_ev": 1.03}, {"from_charge": "+2", "to_charge": "+3", "above_valence_edge_in_hse06_ev": 0.34, "below_conduction_edge_in_hse06_ev": 3.85}, {"from_charge": "+2", "to_charge": "+1", "above_valence_edge_in_hse06_ev": 2.96, "below_conduction_edge_in_hse06_ev": 1.22}, {"from_charge": "+1", "to_charge": "+2", "above_valence_edge_in_hse06_ev": 0.23, "below_conduction_edge_in_hse06_ev": 3.96}, {"from_charge": "0", "to_charge": "+1", "above_valence_edge_in_hse06_ev": 2.5, "below_conduction_edge_in_hse06_ev": 1.69}, {"from_charge": "0", "to_charge": "−1", "above_valence_edge_in_hse06_ev": 4.07, "below_conduction_edge_in_hse06_ev": 0.11}, {"from_charge": "−1", "to_charge": "0", "above_valence_edge_in_hse06_ev": 2.18, "below_conduction_edge_in_hse06_ev": 2.0}], "u_by_charge_in_hse06_ev": {"+2": -0.4, "+1": 2.34, "0": -0.53}, "states_in_hse06": [{"charge": "+3", "unpaired_electrons": 0, "carriers": "on or beside the defect", "lowest_of_the_charges_tried_at_fermi_levels": "below 1.54 eV", "formation_energy_in_r2scan_ev": -1.35, "correction_included_in_hse06_ev": 1.45, "bonds_of_the_added_Au": "O at 1.93, O at 1.94, O at 2.04, O at 2.08 Å", "other_minima": [{"uncorrected_energy_over_this_in_hse06_ev": 0.39, "unpaired_electrons": 0}, {"uncorrected_energy_over_this_in_hse06_ev": 0.96, "unpaired_electrons": 2}], "unpaired_electrons_tried_in_either_method": [0, 2], "starts": {"HSE06": 3, "r²SCAN": 19}, "largest_force_ev_per_angstrom": 0.017, "relaxed_positions_of_atoms_that_moved_over_0.15_angstrom": {"O14": [8.0, 3.4, 0.23], "O27": [6.13, 4.5, 1.45], "O28": [6.44, 0.95, 0.26], "O30": [10.17, 8.83, 3.19], "O34": [6.13, 7.91, 0.87], "O35": [7.47, 6.2, 2.43], "O39": [7.44, 7.75, 5.3], "O40": [1.82, 4.81, 8.1], "O41": [8.67, 7.23, 0.3], "O44": [9.35, 6.72, 4.13], "O46": [0.38, 5.35, 6.17], "O51": [6.46, 9.74, 6.87], "O61": [7.61, 7.35, 8.04], "O64": [5.02, 8.8, 2.84], "Ti74": [7.74, 5.17, 0.71], "Ti80": [6.56, 2.55, 1.21], "Ti84": [7.59, 5.84, 4.5], "Ti89": [1.29, 5.87, 4.41], "Ti95": [3.28, 10.4, 3.0], "Ti96": [9.86, 6.04, 7.18], "Ti97": [6.23, 7.91, 6.81], "Ti98": [2.85, 3.09, 3.55], "Ti99": [9.11, 8.5, 5.02], "Ti107": [5.49, 7.14, 2.51], "Ti108": [5.98, 9.79, 1.27], "Au109": [8.98, 7.4, 2.35]}}, {"charge": "+2", "unpaired_electrons": 1, "carriers": "on or beside the defect", "formation_energy_in_r2scan_ev": -0.38, "correction_included_in_hse06_ev": 0.87, "bonds_of_the_added_Au": "O at 2.02, O at 2.05, O at 2.19, O at 2.37 Å", "atoms_with_most_spin": [{"atom": "Au109", "spin": 0.47}, {"atom": "O44", "spin": 0.32, "from_the_added_atom_angstrom": 2.2, "bonds": "Ti at 1.98, Ti at 2.05, Au at 2.19, Ti at 2.43 Å"}], "unpaired_electrons_tried_in_either_method": [1], "starts": {"HSE06": 1, "r²SCAN": 21}, "largest_force_ev_per_angstrom": 0.041, "relaxed_positions_of_atoms_that_moved_over_0.15_angstrom": {"O35": [7.48, 6.31, 2.42], "O44": [9.51, 6.62, 4.2], "Ti74": [7.76, 5.27, 0.69], "Ti84": [7.71, 5.83, 4.39], "Ti89": [1.19, 5.91, 4.4], "Au109": [8.93, 7.7, 2.39]}}, {"charge": "+1", "unpaired_electrons": 0, "carriers": "on or beside the defect", "lowest_of_the_charges_tried_at_fermi_levels": "above 1.54 eV and below 3.41 eV", "formation_energy_in_r2scan_ev": 0.23, "correction_included_in_hse06_ev": 0.39, "bonds_of_the_added_Au": "O at 2.14, O at 2.18, O at 2.38 Å", "unpaired_electrons_tried_in_either_method": [0, 2], "starts": {"HSE06": 1, "r²SCAN": 15}, "largest_force_ev_per_angstrom": 0.038, "relaxed_positions_of_atoms_that_moved_over_0.15_angstrom": {"Au109": [8.29, 8.48, 2.26]}}, {"charge": "0", "unpaired_electrons": 1, "carriers": "on or beside the defect", "formation_energy_in_r2scan_ev": 3.01, "bonds_of_the_added_Au": "O at 2.31, O at 2.33, Ti at 2.69, Ti at 2.76 Å", "atoms_with_most_spin": [{"atom": "Au109", "spin": 0.28}, {"atom": "Ti99", "spin": 0.21, "from_the_added_atom_angstrom": 2.8, "bonds": "O at 1.81, O at 1.84, O at 1.93, O at 2.04, O at 2.12, Au at 2.76 Å"}, {"atom": "Ti83", "spin": 0.17, "from_the_added_atom_angstrom": 2.7, "bonds": "O at 1.77, O at 1.88, O at 1.89, O at 2.00, O at 2.09, Au at 2.69 Å"}], "unpaired_electrons_tried_in_either_method": [1], "starts": {"HSE06": 1, "r²SCAN": 13}, "largest_force_ev_per_angstrom": 0.041, "relaxed_positions_of_atoms_that_moved_over_0.15_angstrom": {"O30": [10.72, 8.9, 3.69], "O60": [1.91, 7.37, 5.15], "Au109": [8.53, 8.44, 2.18]}}, {"charge": "−1", "unpaired_electrons": 0, "carriers": "on or beside the defect", "lowest_of_the_charges_tried_at_fermi_levels": "above 3.41 eV", "formation_energy_in_r2scan_ev": 5.36, "correction_included_in_hse06_ev": -0.32, "bonds_of_the_added_Au": "O at 2.30, O at 2.45, Ti at 2.51, Ti at 2.60 Å", "other_minima": [{"uncorrected_energy_over_this_in_hse06_ev": 0.36, "unpaired_electrons": 2, "carriers": "some trapped elsewhere in the film"}], "unpaired_electrons_tried_in_either_method": [0, 2], "starts": {"HSE06": 2, "r²SCAN": 16}, "largest_force_ev_per_angstrom": 0.012, "relaxed_positions_of_atoms_that_moved_over_0.15_angstrom": {"O30": [10.92, 8.96, 3.8], "O32": [7.15, 10.45, 2.13], "O35": [7.51, 6.26, 2.45], "O48": [7.5, 9.65, 9.96], "O57": [8.52, 10.13, 4.68], "O60": [1.98, 7.35, 5.16], "Ti84": [8.01, 5.92, 4.29], "Ti89": [1.05, 5.96, 4.39], "Ti99": [9.42, 8.56, 4.67], "Ti108": [5.82, 9.6, 1.36], "Au109": [8.73, 8.19, 2.2]}}]}